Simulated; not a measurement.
{"formula": "C6H4HgN4S2", "space_group": "C2/c", "property": "refractive index and optical absorption", "method": {"name": "r²SCAN+rVV10 by independent particles, moved to HSE06's gap, without excitons, local fields, phonons or spin–orbit coupling", "program": "dft", "known_error": "In our tests on 54 crystals with direct gaps over 1.2 eV, it missed the refractive index measured below the gap by 3% on average, while Abbe numbers were about a quarter too high, and absorption near the edge was often only half the measured."}, "notes": ["Local fields would lower the index and the absorption most for light polarised perpendicular to its layers. In our tests on four layered semiconductors, that index less the one within the layers was 0.2 to 0.6 too high, so a large birefringence may be half the real one, and a small one many times too small or of the wrong sign. If p, d or f levels of Hg form a band edge, spin–orbit coupling mixes them, which can brighten a weak or forbidden transition, though not one that parity forbids, and can shrink the spread between polarisations.", "The onsets share the error of HSE06's gap. In our tests on 150 semiconductors to which it gave 1 to 4 eV, HSE06 missed the measured gap by 0.3 eV on average, and was up to about 1 eV too narrow in ionic ones.", "Coordinates of k are in the reciprocal axes of the conventional cell.", "The remaining notes are on the crystal's structure and ground state.", "The gap in r²SCAN+rVV10 is typically 20 to 30% too narrow, by our tests."], "structure": {"cell": {"a": 11.881, "b": 7.935, "c": 10.91, "beta": 118.9}, "sites": [["Hg", "4e", 0, 0.1043, 0.25], ["C", "8f", 0.0575, 0.4922, 0.8694], ["C", "8f", 0.0588, 0.317, 0.8691], ["C", "8f", 0.1588, 0.0435, 0.6078], ["N", "4e", 0, 0.4215, 0.25], ["N", "4e", 0, 0.7701, 0.25], ["N", "8f", 0.1266, 0.1354, 0.5125], ["H", "8f", 0.1039, 0.4358, 0.4658], ["H", "8f", 0.1073, 0.2469, 0.9663], ["S", "8f", 0.2101, 0.0844, 0.2429]], "relaxed_in": "r²SCAN+rVV10", "starting_structure": "a measured one from the Crystallography Open Database"}, "values": {"refractive_index_at_long_wavelengths": 1.94, "electronic_permittivity": 3.76, "refractive_index_at_589_nm": 2.0, "refractive_index_at_589_nm_by_polarisation": {"at 11° from a": 1.83, "along b": 2.0, "at 18° from c": 2.15}, "birefringence_at_long_wavelengths": 0.294, "birefringence_at_589_nm": 0.32, "abbe_number": 21, "onset_of_direct_absorption_at_1_per_μm_eV": 3.72, "onset_above_band_gap_eV": 0.23, "onset_of_direct_absorption_at_10_per_μm_eV": 4.72, "direct_absorption_at_589_nm_per_μm": 0, "efficiency_of_an_ideal_solar_cell_0.5_μm_thick_by_direct_absorption_percent": 0.5}, "ground_state": {"method": "r²SCAN+rVV10", "program": "dft", "energy_above_hull_meV_per_atom": 305, "magnetic_order": "none"}, "notes_on_the_results": {"notes": ["Every transition is moved up by 0.97 eV, which makes the least direct gap 3.49 eV, as in HSE06. That is also its band gap.", "The transition across r²SCAN+rVV10's least direct gap, at a point near k = (0.47, 0, −0.23), is forbidden or nearly so: its Kane energy 2|p|²/m is under 0.01 eV. The first transition at that point whose mean Kane energy is 1 eV or more lies 1.71 eV higher.", "Some polarisation reaches 1 per μm at 3.67 eV, and at 3.94 eV all of them do, a spread of 0.27 eV. The first polarisation lies at 15° from a and the last along b, 90° apart.", "Up to 10 eV, the mean ε₂, smoothed, has peaks of 7.1 at 5.4 eV, 5.9 at 6.2 eV and 4.8 at 7.1 eV."]}, "run_times": {"this_property": ["HSE06 single point with band energies (34 atoms, 30 k-points, bands at 7 k-points): 51 s on 16 vCPUs (AMD EPYC).", "r²SCAN+rVV10 single point with independent-particle optics, 2 runs (34 atoms, 48 k-points): 23 s (1 k-point for the optics, 53 empty bands) and 2.7 min (98 empty bands) on 16 vCPUs (AMD EPYC).", "Together these used 63 vCPU-minutes."]}}